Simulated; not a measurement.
{"formula": "Ni3Pd2Pt6", "space_group": "P-1", "property": "Bader charges", "method": {"name": "r²SCAN, with Bader's analysis of the density", "program": "our DFT code", "known_error": "In our tests on over 100 crystals, our DFT code's and VASP's mean charges of an element differed by 0.01 e in the median, and by about 0.3 e at most, in perchlorates, where our DFT code's match a calculation with all the electrons."}, "notes": ["A Bader charge is not an oxidation state: in a salt it's usually smaller, and in an alloy it also counts how the atoms share the space.", "Our own script averages the atoms' charges, and gives any maximum of the density on a bond between two like atoms of a non-metal or metalloid to those atoms.", "Electrons between the atoms, as in an electride, count as an atom's unless the density has a maximum there.", "The values leave out spin–orbit coupling.", "The remaining notes are on the crystal's structure and ground state.", "r²SCAN can give a metal moments that are too large, or that the real one lacks, and can choose the wrong order."], "values": {"mean_charges_e": {"Ni": 0.47, "Pd": 0.0, "Pt": -0.24}, "mean_basin_volumes_Å3": {"Ni": 10.4, "Pd": 14.1, "Pt": 16.1}}, "structure": {"cell": {"a": 4.69, "b": 6.063, "c": 6.113, "alpha": 107.61, "beta": 104.94, "gamma": 96.72}, "sites": [["Ni", "1a", 0, 0, 0], ["Ni", "2i", 0.3614, 0.2757, 0.4536], ["Pd", "2i", 0.4653, 0.0838, 0.8142], ["Pt", "2i", 0.0904, 0.8209, 0.3675], ["Pt", "2i", 0.1817, 0.6398, 0.7253], ["Pt", "2i", 0.2734, 0.4503, 0.0952]], "relaxed_in": "r²SCAN", "starting_structure": "a calculated one from the Alexandria database"}, "ground_state": {"method": "r²SCAN", "program": "our DFT code", "energy_above_hull_meV_per_atom": 64, "magnetic_order": "ferromagnetic"}, "run_times": {"this_property": ["Our DFT code, r²SCAN single point with Bader charges (11 atoms, 616 k-points, spin-polarised): 3.0 min on 16 vCPUs (AMD EPYC)."]}}